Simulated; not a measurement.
{"fragment": "MoCl4", "formula": "MoCl4", "covered_by": "CO*, 8 in the cell, or 7.2 a nm²", "face": "Mo(321)", "about": "Part of a network of reactions for the thermal atomic layer deposition of Mo on itself. The slab was cut from the crystal at rev-vdW-DF2's lattice (a = 3.149 Å), and is 8.2 Å thick, with its lowest 45% of atoms held. It has narrow (110) terraces, between close-packed steps. In rev-vdW-DF2's tests of this slab with Cl, CO and an adatom, a finer k-mesh than the energies' moved an energy of adsorption by up to 0.02 eV (0.9%), a wider cell (where the site was the same) by 0.010 eV (0.5%), and more held layers by 0.007 eV (0.4%), where the percentages are of those energies' mean size.", "method": "Plane-wave PAW DFT in our DFT code. rev-vdW-DF2 made the structures and vibrations, from starts that learned potentials proposed, and r²SCAN+rVV10, optB88-vdW and RPBE are single points on those structures. optB88-vdW is close kin to rev-vdW-DF2, so their agreement shows little. RPBE has no dispersion, so it binds large fragments too weakly, to the slab and to each other. A star marks what is adsorbed. Energies are electronic, with no zero-point energy unless they say so. PET-MAD ran with D3 dispersion. The slab is Mo66, with its lowest 30 atoms held, in a cell of 1.11 nm² by 25 Å, with a dipole correction. Its k-mesh is 2×2 shifted for structures and 3×3 for energies, which are extrapolated from a Gaussian smearing of 0.2 eV. Each energy had a search for lower electronic states. rev-vdW-DF2's also tested for a magnet, and the other methods have spin only where it found one. In a bond or a structure the slab's atoms are marked (s) and the layer's (l), and z is from the slab's highest atom under the layer alone. Atoms count as bonded within 1.22 times the sum of their covalent radii plus 0.1 Å, and hollows of different stacking aren't told apart. Wavenumbers are with the slab held still, so by the reduced mass the stretch of a bond to one of its atoms is too low, by up to about half where that atom is much the lighter. The layer is held still too, so the stretch of a heavy atom's bond to one of its light atoms can be several times too low. The layer's copies are spectators, and whatever the equation names is added to them. Every structure has that same count, which stay whole on the slab but are arranged anew, and its energy is taken against the layer alone, as its own search arranged it, which needn't be the lowest way. What is added can squeeze the spectators into the rest of a small cell, which can cost more than on a wide face at this coverage. Only a metal atom that is added, bare or in a complex, may bond to spectators, and not if one of its ligands is their like. Any other bond to one counts as another species, and so as another step. Whether such a layer would form, or last at a process's temperature, isn't tested here.", "the_layer_alone_in_rev-vdW-DF2": {"copies_by_their_bonds": {"C to 4 Mo; O to 1 Mo": 4, "C to 3 Mo; O to 2 Mo": 2, "C to 2 Mo; O to 1 Mo": 1, "C to 2 Mo": 1}}, "known_errors": ["Against 9 binding energies of H, O and small molecules on Ru, Rh and Ir, derived from measurements, the mean absolute error was 0.33 eV (29% of the mean size) in rev-vdW-DF2, 0.49 (43%) in r²SCAN+rVV10, 0.33 (29%) in optB88-vdW and 0.29 (25%) in RPBE. In rev-vdW-DF2, all of them were too strong. RPBE's error is mostly that of NH₃ and two alkanes, which it binds too weakly or not at all. In rev-vdW-DF2, 7 differences between them of over 0.2 eV (0.61 on average) were 25% off, and 100% had the right sign. So rev-vdW-DF2 missed our pass mark (0.2 eV and 25%, with differences under 50% off and 85% right in sign). Trends between faces are barely tested. No measured case had a halogen, a precursor or a large ligand, or was on Mo or a compound.", "In all 26 whole reactions that were checked against tabulated enthalpies (of metal halides, carbonyls and RuO₄), all four methods put the way from the gaseous precursor to the film too far uphill, by a mean 1.6 to 1.9 eV a molecule (47% to 57% of the mean size). Their spread doesn't show this error, and how it's shared among the steps is unknown.", "That check is of clean faces. Among spectators only two values were checked, water's binding among O on Ru and CO's barrier to burning among O on Rh (with 0.44 of a layer, against the measured 0.5), and the mean absolute error was 0.18 eV (20% of the mean size) in rev-vdW-DF2, 0.33 (37%) in r²SCAN+rVV10, 0.18 (21%) in optB88-vdW and 0.27 (30%) in RPBE. These are too few for a pass.", "A lower arrangement may exist. A fragment that is no step's reactant has seldom had such a start.", "Of 161 random states and tops on covered faces, a search twice as long from another seed found one lower by over 0.1 eV for 29 (18%), by 1.12 eV at most, and only a higher one for 25. It found one for 1 of the 2 that had none.", "In 14 random cases with no spin in the narrower cells, VASP's r²SCAN+rVV10 gave the saddles' heights over their two ends within 0.008 eV of this program's on average (1.0% of their mean size), and 0.04 eV at worst."], "search": "The learned potential PET-MAD relaxed 56 starts, and then 32 changes to the lowest. The starts brought the free molecule down onto the layer or into a hole in it, or took its poses from the clean face, so a lower form may lie behind a barrier. Some were set aside, as it broke up (5 starts). Another learned potential relaxed the lowest again. DFT relaxed 5 of the proposed structures.", "reaction": "MoCl4(g) → MoCl4*", "its_energy_eV": {"covered": {"rev-vdW-DF2": -3.91, "r²SCAN+rVV10": -3.8, "optB88-vdW": -3.8, "RPBE": -1.17, "range": "2.74 eV, 86% of their mean size (0.11 eV without RPBE)", "signs": "agree"}, "clean": {"rev-vdW-DF2": -5.97, "r²SCAN+rVV10": -6.21, "optB88-vdW": -5.9, "RPBE": -3.86}}, "rise_from_the_clean_face_eV": {"rev-vdW-DF2": 2.06, "r²SCAN+rVV10": 2.41, "optB88-vdW": 2.09, "RPBE": 2.69, "range": "0.63 eV, 27% of their mean size (0.35 eV without RPBE)", "signs": "agree"}, "entrance": "PET-MAD pressed the molecule through the layer onto the slab and lifted it off in several ways, and DFT relaxed only the highest point of the lowest one or two, with the height of its centre held and springs that keep its bonds from stretching far, which can raise it. A point whose layer then moved by over 0.8 Å is passed over, so the easiest way in may be lower. It lay 4.3 Å from the slab, and at -0.29 eV against the free molecule in rev-vdW-DF2. So no clear barrier over the gas was seen, but the potential may hide one further in. The layer moved by up to 0.3 Å in that relaxation, so a point further in may lie higher.", "in_rev-vdW-DF2": {"bonded": "Mo to 4 Mo; Cl to 1 Mo (×3); Cl to 2 Mo", "bonded_on_the_clean_face": "Mo to 4 Mo; Cl to 2 Mo (×3); Cl to 1 Mo", "bonds_to_the_slab_Å": {"Mo1–Mo(s)": [2.5, 2.74, 3.0, 3.01], "Cl2–Mo(s)": [2.49], "Cl3–Mo(s)": [2.5], "Cl4–Mo(s)": [2.48], "Cl5–Mo(s)": [2.62, 2.68]}, "own_bonds_Å": {"Mo1–Cl2": 2.38, "Mo1–Cl3": 2.42, "Mo1–Cl4": 2.36, "Mo1–Cl5": 2.44}, "bader_charge_e": -1.02, "bader_charges_e": {"Mo1": 0.95, "Cl2": -0.5, "Cl3": -0.5, "Cl4": -0.49, "Cl5": -0.48}, "work_function_eV": {"the_layer_alone": 5.71, "with_it": 5.63}, "wavenumbers_cm-1": "80 102 109 131 153 163 175 187 191 205 214 283 302 335 350", "to_the_nearest_spectators_Å": ["Cl5–O(l) 2.83", "Cl2–O(l) 2.91", "Cl4–C(l) 2.98"], "structure_Å": "Mo1 0.00 0.00 1.51; Cl2 0.15 -2.38 1.48; Cl3 -0.22 2.26 2.33; Cl4 -2.32 -0.37 1.38; Cl5 2.32 -0.27 2.22; Mo(s) -1.36 0.02 -0.87; Mo(s) 0.57 -1.73 -0.89; Mo(s) 1.75 0.73 -0.13; Mo(s) -0.34 2.48 -0.15; Mo(s) 3.69 -1.02 0.05; O(l) 2.71 2.26 1.00; O(l) 0.70 -5.21 1.11; C(l) -4.72 0.63 -0.09"}, "doubts": ["Some of these results are doubtful; see the notes after them."], "notes_on_the_results": {"doubts": ["In rev-vdW-DF2 1 of 5 starts of MoCl4* on the clean face didn't stay as they were. The lowest of those became MoCl2* + 2 Cl*, 1.58 eV below the given state, which may be short-lived.", "On PET-MAD 82 of 112 starts of MoCl4* on the clean face broke up, so it may split as it lands. Its state is only the lowest that stayed whole."]}, "run_times": ["a search for a fragment's layers with the learned potential PET-MAD (110 atoms): 4,876 s on 16 vCPUs (AMD EPYC).", "anneals by molecular dynamics, and relaxations with a learned potential, and not DFT (82 atoms): 76 s on one shared H100.", "relaxations with a learned potential, and not DFT, 2 runs (82 to 87 atoms): 1 to 2 s each on one shared H100.", "rev-vdW-DF2 relaxation of a slab in our DFT code, 10 runs (82 to 87 atoms): 141 to 1,014 s each on 16 vCPUs (AMD EPYC, Intel Xeon).", "rev-vdW-DF2 single point on a slab in our DFT code, with a search for lower electronic states, 7 runs (82 to 87 atoms): 44 to 738 s each on 16 vCPUs (AMD EPYC, Intel Xeon).", "a search for a fragment's poses with the learned potential PET-MAD (71 atoms): 884 s on 16 vCPUs (AMD EPYC).", "a search for a fragment's poses among spectators with the learned potential PET-MAD (87 atoms): 1,095 s on 16 vCPUs (AMD EPYC).", "r²SCAN+rVV10 single point on a slab in our DFT code, with a search for lower electronic states, 4 runs (82 to 87 atoms): 192 to 1,822 s each on 16 vCPUs (AMD EPYC, Intel Xeon).", "optB88-vdW single point on a slab in our DFT code, with a search for lower electronic states, 4 runs (82 to 87 atoms): 61 to 474 s each on 16 vCPUs (AMD EPYC).", "RPBE single point on a slab in our DFT code, with a search for lower electronic states, 4 runs (82 to 87 atoms): 50 to 350 s each on 16 vCPUs (AMD EPYC).", "rev-vdW-DF2 force constants of an adsorbate by finite differences in our DFT code (87 atoms): 650 s on 16 vCPUs (Intel Xeon).", "rev-vdW-DF2 relaxation with a molecule's height held in our DFT code, with the learned potential PET-MAD choosing the steps, 2 runs (87 atoms): 475 to 644 s each on 16 vCPUs (AMD EPYC, Intel Xeon)."]}